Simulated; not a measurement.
{"formula": "Mg5Pt6Sn", "space_group": "Cmmm", "property": "orbital make-up of the electronic states", "method": {"name": "r²SCAN, with Löwdin's projections of the states", "program": "our DFT code", "known_error": "In our tests on 61 crystals, our DFT code and VASP agreed within 0.05 eV on a centre and 1 point on a share nine times in ten, but another choice of orbitals often changes a share by 10 to 60% of itself, and typically moves a centre by 0.1 eV, or by 0.3 for an early metal's d and 0.7 for a metal's p."}, "notes": ["Our DFT code projects the states on free atoms' orbitals, made orthogonal by Löwdin's method, and our own script averages over energy, so counts and shares are approximate.", "A shell's centre is the mean energy of the middle 80% of its filled states, over all its element's atoms, and its marks are the means around their 10% and 90% points. Its count includes its share of the bonds, so a formally empty shell has one too.", "Energies are from the Fermi level, and states are counted down to −12 eV, or −17 for Sn 5s and Sn 5p. A shell may have gaps between its marks, so its centre is a mean and needn't be a level. Weight in a distant band can pull a mark far out, and the centre too.", "Densities of states are of both spins, and are converged to about 5%, except beside narrow peaks and in dips. Those at the Fermi level are averaged over about 0.1 eV, so beside a steep edge they take in its tail.", "These states are calculated without spin–orbit coupling, which would split Pt 5d and Sn 5p."], "caution": "Some of these results are doubtful; see the notes after them.", "values": {"filled_shells": {"Pt 5d": {"electrons_per_atom": 9.3, "centre_eV": -3.61, "lower_mark_eV": -5.3, "upper_mark_eV": -2.1}, "Sn 5s": {"electrons_per_atom": 1.5, "centre_eV": -8.64, "lower_mark_eV": -10.7, "upper_mark_eV": -1.9}, "Sn 5p": {"electrons_per_atom": 3.1, "centre_eV": -4.71, "lower_mark_eV": -7.4, "upper_mark_eV": -0.9}}, "states_at_the_fermi_level_per_eV_per_atom": 0.21, "mean_states_per_eV_per_atom_in_ranges_from_the_fermi_level": {"−1.5 to 0 eV": 0.25, "−0.3 to 0 eV": 0.21, "0 to 0.3 eV": 0.24, "0 to 1.5 eV": 0.3}, "shares_at_the_fermi_level_percent": {"Pt 5d": 34, "Sn 5p": 16, "Sn 5s": 3, "the rest": 48}, "states_at_the_fermi_level_per_eV_per_atom_of_its_element": {"Pt 5d": 0.14, "Sn 5s": 0.064, "Sn 5p": 0.39}}, "structure": {"cell": {"a": 4.186, "b": 12.546, "c": 7.25}, "sites": [["Mg", "2a", 0, 0, 0], ["Mg", "4i", 0, 0.3332, 0], ["Mg", "4j", 0, 0.3303, 0.5], ["Pt", "4l", 0, 0.5, 0.2483], ["Pt", "8n", 0, 0.1675, 0.2491], ["Sn", "2d", 0, 0, 0.5]], "relaxed_in": "r²SCAN", "starting_structure": "a calculated one from the Alexandria database"}, "ground_state": {"method": "r²SCAN", "program": "our DFT code", "energy_above_hull_meV_per_atom": 23, "magnetic_order": "none"}, "notes_on_the_results": {"notes": ["Within 1.5 eV of the Fermi level the density of states, per eV and atom and averaged over about 0.1 eV, is highest (0.41) at +0.60 eV. Within 1.5 eV of the Fermi level it is lowest (0.20) at −0.30 eV.", "The rest of the states lies in shells that aren't named, such as most elements' outer s, or in no orbital, as between the atoms. At the Fermi level it is so large that the named shells are a poor description. Most metals' empty p shells aren't projected on, so their neighbours' counts and shares take in part of that weight."]}, "run_times": {"this_property": ["Our DFT code, r²SCAN single point with density of states (12 atoms, 405 k-points, 2,601-point k-mesh for the density of states): 42 s on 16 vCPUs (AMD EPYC)."]}}